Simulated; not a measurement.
{"formula": "Fe14ZnAl", "space_group": "P4/mmm", "property": "magnetocrystalline anisotropy and orbital moments", "method": {"name": "r²SCAN with spin–orbit coupling, in the projected form, by second variation, summed by tetrahedra, without the spins' canting", "program": "dft", "known_error": "On 20 ferromagnetic metals in our tests, given their measured structures and orders, it had the measured easy direction for 16 and the anisotropy constant within a factor of two for 10, but another order can reverse its sign. r²SCAN has no unique form for spins that can tilt. On 60 random magnets with small cells, in the DFT code but with smearing, older PAW data and coarser k-meshes, the spin–orbit part in its multicollinear form, which we trust less, differed from the projected form's by a median of 21%, and had the other sign for 6."}, "notes": ["The anisotropy field is 2K/M, the magnetic hardness is √(K/μ₀M²), and the bound on the energy product is for a coercivity as large as that field.", "The anisotropy is for 0 K, and includes the dipolar energy. We haven't tested the orbital moments against measurements.", "An element's sites are numbered as they come in the structure.", "The remaining notes are on the crystal's structure and ground state.", "r²SCAN puts the magnetic metals Cr, Fe and Co too low in energy beside many of their compounds, so one that has been made can seem unstable, most of all where that element is among its competing phases.", "r²SCAN can give a metal moments that are too large, or that the real one lacks, and can choose the wrong order."], "values": {"anisotropy_constant_MJ_per_m3": 0.14, "anisotropy_energy_meV_per_magnetic_atom": 0.012, "easy_axis": "c", "direction_is_clear_of_the_k_point_error": true, "anisotropy_field_T": 0.16, "magnetic_hardness_parameter": 0.19, "bound_on_the_energy_product_kJ_per_m3": 259, "spin_magnetisation_T": 2.2, "orbital_moments_μB": {"spins along c": {"Fe1": 0.051, "Fe2": 0.051, "Fe3": 0.044, "Fe4": 0.048, "Fe5": 0.051, "Zn": -0.002}, "spins along a": {"Fe1": 0.044, "Fe2": 0.044, "Fe3": 0.047, "Fe4": 0.048, "Fe5": 0.05, "Zn": -0.002}}}, "structure": {"cell": {"a": 5.766, "c": 5.726}, "sites": [["Fe", "1a", 0, 0, 0], ["Fe", "1c", 0.5, 0.5, 0], ["Fe", "2e", 0, 0.5, 0.5], ["Fe", "2f", 0, 0.5, 0], ["Fe", "8r", 0.249, 0.249, 0.244], ["Zn", "1b", 0, 0, 0.5], ["Al", "1d", 0.5, 0.5, 0.5]], "relaxed_in": "r²SCAN", "starting_structure": "a calculated one from the Alexandria database"}, "ground_state": {"method": "r²SCAN", "program": "dft", "energy_above_hull_meV_per_atom": 13, "magnetic_order": "ferromagnetic"}, "notes_on_the_results": {"notes": ["Spin–orbit coupling is added to the collinear state by second variation. In r²SCAN the spin moments within atomic spheres are Fe1 2.64, Fe2 2.66, Fe3 2.66, Fe4 2.82, Fe5 2.75, Zn −0.09, Al −0.15 μB.", "The easy axis is c. Spins at right angles to it, along a, cost 0.0118 meV per magnetic atom more, so K = 0.140 MJ/m³, to within about 0.031 from the k-points and how they are summed.", "In meV per magnetic atom, the energy along a less that along c is made of +0.0207 from spin–orbit coupling in second variation with smearing, −0.0052 from removing the smearing and −0.0037 from the dipolar fields between the atoms (without a sample's shape). Half the change in each element's spin–orbit energy is Fe +0.0203, Zn −0.0002, Al +0.0001. That splits what two elements cause together equally between them, and would add up to the first part if second order were exact.", "Orbital moments are means over a site's atoms, projected on orthogonalised (Löwdin) atomic orbitals, in second variation, and positive where parallel to the atom's spin.", "The dipolar part is summed over the spin density of the run without spin–orbit coupling. It leaves out each atom's field on itself, taking an atom to be all the points that lie nearest to it.", "In its projected form, r²SCAN sees the spin density only along the direction that is being tested, so a tilt of the spins away from that direction has no exchange field. Symmetry lets the spins cant when they lie along some of these directions. The projected form leaves out the energy of that canting, which can exceed the whole anisotropy, and reverse its sign.", "The finest k-mesh has 2,000 points. The directions' energies are summed on it by tetrahedra, which have no smearing but converge more slowly with the k-mesh. The density, the spin and orbital moments and the elements' shares have a Gaussian smearing of 0.1 eV. The PAW data and the cutoff, of 561 eV, are the defaults of the DFT code."]}, "run_times": {"this_property": ["r²SCAN single point (16 atoms, 250 k-points, spin-polarised): 22 s on 8 vCPUs (Intel Xeon).", "NumPy and SciPy, dipolar sum over the spin density: 6 s on 8 vCPUs (Intel Xeon).", "r²SCAN single point with force-theorem magnetic anisotropy, continued from the converged state (16 atoms, 250 k-points, 2,000-point k-mesh for the non-self-consistent bands, spin-polarised): 4.0 min on 8 vCPUs (Intel Xeon).", "Together these used 35 vCPU-minutes."]}}